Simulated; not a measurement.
{"formula": "Li4MnVW2O12", "space_group": "P1", "property": "refractive index and optical absorption", "method": {"name": "r²SCAN+U by independent particles, moved to HSE06's gap, without excitons, local fields, phonons or spin–orbit coupling", "program": "dft", "known_error": "We have no test on magnets, and in our tests on 54 other crystals with direct gaps over 1.2 eV, it missed the refractive index measured below the gap by 3% on average."}, "notes": ["The onsets share the error of HSE06's gap. In our tests on 44 magnetic insulators of 3d metals, HSE06 missed the measured gap, mostly an edge of absorption, by 0.7 eV on average, and was usually too wide.", "The remaining notes are on the crystal's structure and ground state.", "In our tests on oxides, the gap in r²SCAN with a U missed measured ones by 0.5 eV on average, and was about as often too wide as too narrow.", "r²SCAN+U can choose the wrong magnetic order, or give one to a crystal that really has none."], "caution": "Some of these results are doubtful; see the notes after them.", "values": {"refractive_index_at_long_wavelengths": 2.24, "electronic_permittivity": 5.03, "refractive_index_at_589_nm": 2.35, "refractive_index_at_589_nm_by_polarisation": {"at 19° from c": 2.27, "at 34° from b": 2.37, "at 31° from a": 2.4}, "birefringence_at_long_wavelengths": 0.106, "birefringence_at_589_nm": 0.13, "abbe_number": null, "onset_of_direct_absorption_at_1_per_μm_eV": 3.01, "onset_above_band_gap_eV": 0.67, "onset_of_direct_absorption_at_10_per_μm_eV": 3.83, "direct_absorption_at_589_nm_per_μm": 0, "efficiency_of_an_ideal_solar_cell_0.5_μm_thick_by_direct_absorption_percent": 8.1}, "structure": {"cell": {"a": 4.98, "b": 5.307, "c": 7.566, "alpha": 95.08, "beta": 90.93, "gamma": 90.15}, "sites": [["Li", "1a", 0, 0, 0], ["Li", "1a", 0.0002, 0.9839, 0.5187], ["Li", "1a", 0.4981, 0.466, 0.5213], ["Li", "1a", 0.5179, 0.4566, 0.0049], ["Mn", "1a", 0.503, 0.0556, 0.7203], ["V", "1a", 0.9987, 0.5269, 0.252], ["W", "1a", 0.0193, 0.56, 0.7456], ["W", "1a", 0.492, 0.0228, 0.2204], ["O", "1a", 0.137, 0.58, 0.9694], ["O", "1a", 0.1793, 0.8755, 0.2773], ["O", "1a", 0.1979, 0.2653, 0.6532], ["O", "1a", 0.3033, 0.3914, 0.2847], ["O", "1a", 0.3038, 0.755, 0.6513], ["O", "1a", 0.3817, 0.0993, 0.9935], ["O", "1a", 0.634, 0.0926, 0.444], ["O", "1a", 0.7004, 0.3777, 0.7697], ["O", "1a", 0.6955, 0.7534, 0.1481], ["O", "1a", 0.8171, 0.2721, 0.1537], ["O", "1a", 0.8228, 0.8709, 0.7657], ["O", "1a", 0.8752, 0.5679, 0.4583]], "relaxed_in": "r²SCAN+U (U = 1.7 eV on Mn, 1 eV on V and 3 eV on W)", "starting_structure": "a calculated one from the Materials Project"}, "ground_state": {"method": "r²SCAN+U", "program": "dft", "energy_above_hull_meV_per_atom": 41, "magnetic_order": "antiferromagnetic"}, "notes_on_the_results": {"notes": ["Every transition is moved up by 1.29 eV, which makes the least direct gap 2.35 eV, as in HSE06. That is also its band gap, to within 0.02 eV. The calculated cell, of 40 atoms, is nearly 4 copies of a smaller one, whose bands it folds together, so the least direct gap here may be an indirect gap of that smaller cell.", "The transition across r²SCAN+U's least direct gap is weak: its Kane energy 2|p|²/m is 0.02 eV, as a mean over polarisations. The first transition at that point whose mean Kane energy is 1 eV or more lies 2.68 eV higher.", "Direct absorption that is under 1 per μm, but can still matter in a thick piece, begins at the least direct gap of 2.35 eV.", "Some polarisation reaches 1 per μm at 2.44 eV, and at 3.10 eV all of them do, a spread of 0.66 eV. The first polarisation lies at 18° from b and the last at 9° from c, 83° apart. In between, the strongest absorption falls back to 1.0 per μm, at 2.82 eV.", "Up to 9 eV, the mean ε₂, smoothed by 0.1 eV, has a peak of 7.4 at 6.7 eV.", "The mean index rises by 0.0874 from 656 to 486 nm, for an Abbe number of 15.4, which doesn't count, since the crystal absorbs at or near those wavelengths.", "Sunlight (AM1.5G) offers 8.4 mA/cm² above the band gap of 2.33 eV, of which a film 500 nm thick on a mirror, with no reflection at its front, absorbs 4.4. With only the radiative loss of a perfect absorber with that gap, a film's efficiency would be 8.1%. That is as uncertain as the absorption near the edge.", "The shift exceeds the gap that it corrects, so the strength of the absorption near the edge is uncertain. Where that absorption is strong, the index is uncertain too, even at long wavelengths. In a magnet one shift for all transitions is crude, and those within an ion's own shell, which colour many such crystals, are missing. If p, d or f levels of W form a band edge, spin–orbit coupling mixes them, which can brighten a weak or forbidden transition, though not one that parity forbids, and can shrink the spread between polarisations."]}, "run_times": {"this_property": ["HSE06 single point with band energies (40 atoms, 18 k-points, bands at 6 k-points, spin-polarised): 2.3 min on 16 vCPUs (Intel Xeon).", "r²SCAN+U single point with independent-particle optics (40 atoms, 96 k-points, 48-point k-mesh for the optics, 277 bands, k·p interpolation between the k-points, spin-polarised): 3.4 min on 16 vCPUs (Intel Xeon).", "r²SCAN+U single point with independent-particle optics (40 atoms, 96 k-points, 1 k-point for the optics, 89 empty bands, spin-polarised): 4.3 min on 16 vCPUs (Intel Xeon).", "Together these used 2.7 vCPU-hours."]}}